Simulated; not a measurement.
{"formula": "RhBiSb", "space_group": "P2_1/c", "property": "electric field gradients and quadrupole couplings", "method": {"name": "r²SCAN", "program": "dft", "known_error": "In our tests on 74 crystals, 83 quadrupole couplings of various elements lay typically 10% from the measured ones, and within 25% four times in five, though small ones can be far off."}, "notes": ["The gradients are for atoms at rest. Vzz is the tensor's principal value of largest size. A coupling is the size of eQVzz/h, for the isotope's tabulated quadrupole moment Q (Stone, IAEA, INDC(NDS)-0833, 2021, and for Bi arXiv:2503.19488). The gradients are calculated with harder PAW data than usual, which can change the gradients at elements other than Bi by about a tenth.", "Spin–orbit coupling is left out, which can move the gradients at and beside Bi and Sb. In our tests it moved some heavy elements' by next to nothing, and Bi's in Bi₂Se₃ by over half."], "caution": "Some of these results are doubtful; see the notes after them.", "values": {"sites": {"Rh": {"Vzz_1e21_V_per_m2": 5.0, "asymmetry": 0.79}, "Bi": {"Vzz_1e21_V_per_m2": 24.8, "asymmetry": 0.93, "Vzz_axis": "at 67° to its shortest bond (to Rh)", "isotope": "209Bi", "quadrupole_coupling_size_MHz": 253, "highest_NQR_line_MHz": 39.0}, "Sb": {"Vzz_1e21_V_per_m2": -21.4, "asymmetry": 0.36, "isotope": "121Sb", "quadrupole_coupling_size_MHz": 281, "highest_NQR_line_MHz": 82.3}}}, "structure": {"cell": {"a": 6.564, "b": 5.801, "c": 7.582, "beta": 96.7}, "sites": [["Rh", "4e", 0.2145, 0, 0.1172], ["Bi", "4e", 0.4336, 0.7316, 0.8986], ["Sb", "4e", 0.0646, 0.1874, 0.3903]], "relaxed_in": "r²SCAN", "starting_structure": "a calculated one from the Alexandria database"}, "ground_state": {"method": "r²SCAN", "program": "dft", "energy_above_hull_meV_per_atom": 60, "magnetic_order": "none"}, "notes_on_the_results": {"notes": ["By Löwdin's projections, Bi's p orbital along the axis of Vzz holds 0.98 electrons, and the two across it 1.08 each on average. These counts move charge from anions to cations, so they compare only between sites with like neighbours, and to about 0.03 electron. In our tests an imbalance of under 0.2 electron followed the gradient poorly.", "At Rh and Sb, a coarser mesh of k-points may change the gradient by up to a quarter, or by 0.04 × 10²¹ V/m² where it is small.", "Where the asymmetry is near 1, Vzz's sign and axis say little.", "The remaining notes are on the crystal's structure and ground state.", "The crystal lies 60 meV per atom above another structure of this formula, one built by analogy with a form of RhSbAs, in space group P2_1/c too but with its atoms arranged differently."]}, "run_times": {"this_property": ["r²SCAN single point with electric field gradients, 2 runs (12 atoms, 800 eV cutoff): 25 s (336 k-points) and 2.1 min (630 k-points) on 16 vCPUs.", "r²SCAN single point (12 atoms, 336 k-points): 49 s on 16 vCPUs (Intel Xeon).", "Together these used 53 vCPU-minutes."]}}